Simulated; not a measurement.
{"step": "SiHF3* → SiF3* + H*", "face": "C54-TiSi₂(131)", "about": "Part of a network of reactions for the thermal atomic layer deposition of TiSi2 on itself. The slab was cut from the crystal at rev-vdW-DF2's lattice (a = 4.805, b = 8.267, c = 8.541 Å), and is 7.5 Å thick, with its lowest 50% of atoms held and Si and Ti outermost. In rev-vdW-DF2 its surface energy is 10% above that of the lowest face that was tried, (111), at chemical potentials midway between those of the film's equilibria with its two neighbouring solids. In rev-vdW-DF2's tests of this slab with Cl, CO and an adatom, a finer k-mesh than the energies' moved an energy of adsorption by up to 0.01 eV (0.8%), a wider cell (where the site was the same) by 0.008 eV (0.5%), and more held layers by 0.01 eV (0.7%), where the percentages are of those energies' mean size. By rev-vdW-DF2's static energies this ending would take up more Si even at the film's Si-poor limit, so a lone fragment here binds to a face that would probably be partly covered. The film is taken to be this form of the crystal, though it may grow in another, or be amorphous.", "method": "Plane-wave PAW DFT in our DFT code. rev-vdW-DF2 made the structures and vibrations, from starts that learned potentials proposed, and r²SCAN+rVV10, optB88-vdW and RPBE are single points on those structures. optB88-vdW is close kin to rev-vdW-DF2, so their agreement shows little, and RPBE has no dispersion, so it binds large fragments too weakly. A star marks what is adsorbed. Each fragment is alone in its cell on a clean face, where a film that grows is crowded and rough. Energies are electronic, with no zero-point energy unless they say so. The slab is Ti24Si48, with its lowest 36 atoms held, in a cell of 1.11 nm² by 25 Å, with a dipole correction. Its k-mesh is 2×2 shifted for structures and 3×3 shifted for energies, which are extrapolated from a Gaussian smearing of 0.2 eV. Each energy had a search for lower electronic states. rev-vdW-DF2's also tested for a magnet, and the other methods have spin only where it found one. Wavenumbers are with the slab held still, so by the reduced mass the stretch of a bond to one of its atoms is too low, by up to about half where that atom is much the lighter. Reactants and products are each at their lowest found, and apart, from runs that aren't among those timed here. For a metal complex that any cycle doses, a whole silane, H2, O2, O3 and N2O, that is only among the forms in which it lands from the gas. Free molecules and solids were relaxed in rev-vdW-DF2 too, in cells and meshes of their own, and each method has one cutoff for them and the slab. Atoms count as bonded within 1.22 times the sum of their covalent radii plus 0.1 Å, and hollows of different stacking aren't told apart.", "search": "The learned potential PET-MAD began 18 scans and 40 guesses with the bonds half made, and refined the lowest, which it also tried at 24 other places. Another learned potential climbed from 32 copies of the lowest tops. DFT tried 3 of the lowest paths, and a lower one may exist. Moves between sites and conformers are taken to be faster than the step. One calculator jumped between all these structures, which is the likely cause of any warning on its trajectory's energy.", "known_errors": ["Against 15 barriers of small molecules on Ru, Rh, Ir and NiAl, derived from measurements (three are those of functionals that match molecular beams, one of them RPBE), the mean absolute error was 0.41 eV (46% of the mean size) in rev-vdW-DF2, 0.50 (55%) in r²SCAN+rVV10, 0.35 (39%) in optB88-vdW and 0.16 (18%) in RPBE. On average rev-vdW-DF2 put the 7 from the gas 0.56 eV (77%) too low, the 5 splittings on the surface 0.29 eV (31%) too low and the 3 recombinations 0.28 eV (22%) too high. In rev-vdW-DF2, 29 differences between them of over 0.2 eV (0.87 on average) were 58% off, and 86% had the right sign. So rev-vdW-DF2 missed our pass mark (0.2 eV and 25%, with differences under 50% off and 85% right in sign). RPBE met it. Trends between faces are barely tested. No measured case had a halogen, a precursor or a large ligand, or was on Mo or a silicide.", "A random 162 steps were searched again on PET-MAD alone, about three times as hard and from another seed. In rev-vdW-DF2 its top was over 0.1 eV lower (about 14% of a typical barrier) in 24, and that much higher in 11. Only 10 of the lower ones were converged saddles that lead to the products, and those were at most 0.5 eV lower.", "As a test of the program alone, VASP made r²SCAN+rVV10 single points on the same structures for 1099 steps of smaller fragments without spin. Its barriers differed from our DFT code's by a mean 0.004 eV (0.6% of their mean size), and by at most 0.03."], "outcome": "On the lowest proposed path DFT found no saddle, and its start relaxed straight to the products. The top is no stationary point: DFT relaxed it with its reacting coordinates held where PET-MAD's path was highest, and with springs on any other bond within the adsorbate that was about to part.", "top_above_the_reactants_eV": {"rev-vdW-DF2": 0.07, "r²SCAN+rVV10": 0.04, "optB88-vdW": 0.17, "RPBE": 0.01, "range": "0.16 eV, of values near zero (0.13 eV without RPBE)"}, "top_above_the_free_molecule_eV": {"rev-vdW-DF2": -1.2, "r²SCAN+rVV10": -1.32, "optB88-vdW": -1.15, "RPBE": -0.45, "range": "0.87 eV, 84% of their mean size (0.17 eV without RPBE)", "signs": "agree"}, "reaction_energy_eV": {"rev-vdW-DF2": -0.2, "r²SCAN+rVV10": -0.29, "optB88-vdW": -0.1, "RPBE": -0.21, "range": "0.19 eV, 95% of their mean size (0.19 eV without RPBE)", "signs": "agree"}, "rates": {"about": "By transition-state theory, at kT/h over the highest in free energy of the top and the two sides, with no tunnelling, diffusion or count of equivalent paths. Where two fragments meet, a constant is per site, and is to be multiplied by both coverages. The adsorbate's atoms vibrate harmonically on a rigid slab, with imaginary modes and those under 50 cm⁻¹ raised to that, which understates the entropy of what is loosely bound.", "°C": [200, 300, 400], "forward": {"rev-vdW-DF2_zero_point_change_to_the_top_eV": -0.06, "rev-vdW-DF2_prefactor_over_the_top_at_300_°C_per_s": "2.3e+12", "log10_rate_constant_per_s": {"rev-vdW-DF2": [12.2, 12.3, 12.3], "r²SCAN+rVV10": [12.5, 12.5, 12.5], "optB88-vdW": [11.2, 11.4, 11.5], "RPBE": [12.8, 12.8, 12.7], "range": [1.6, 1.4, 1.2], "range_without_RPBE": [1.3, 1.1, 1.0]}}, "backward": {"rev-vdW-DF2_zero_point_change_to_the_top_eV": -0.01, "rev-vdW-DF2_prefactor_over_the_top_at_300_°C_per_s": "6.7e+12", "log10_rate_constant_per_s": {"rev-vdW-DF2": [10.1, 10.6, 10.9], "r²SCAN+rVV10": [9.3, 10.0, 10.4], "optB88-vdW": [10.0, 10.5, 10.9], "RPBE": [10.5, 10.9, 11.2], "range": [1.2, 0.9, 0.8], "range_without_RPBE": [0.8, 0.6, 0.5]}}, "from_the_gas": {"about": "Of an ideal gas that is trapped at every collision, and then either leaves or takes this step, on 15 sites a nm².", "collisions_per_site_and_s_at_10_Pa": [8700.0, 7900.0, 7300.0], "log10_chance_per_collision": {"rev-vdW-DF2": [0.0, 0.0, 0.0], "r²SCAN+rVV10": [0.0, 0.0, 0.0], "optB88-vdW": [0.0, 0.0, 0.0], "RPBE": [-0.1, -0.3, -0.6], "range": [0.1, 0.3, 0.6], "range_without_RPBE": [0.0, 0.0, 0.0]}}}, "in_rev-vdW-DF2": {"apart": {"SiHF3*": "F to 1 Ti (×2); Si to 1 Si and 2 Ti", "SiF3*": "F to 1 Ti (×2); Si to 3 Si and 2 Ti", "H*": "H to 2 Ti"}, "along_the_path": {"top": {"eV_against_the_top_on_the_structures_mesh": 0.0, "parting_Si2–H3_Å": 1.81, "bonded": "Si to 2 Ti; H to 1 Ti; F to 1 Ti"}, "after": {"eV_against_the_top_on_the_structures_mesh": -0.09, "parting_Si2–H3_Å": 2.39, "bonded": "Si to 2 Ti; H to 1 Si and 1 Ti; F to 1 Ti"}}, "at_the_top": {"bonds_to_the_slab_Å": {"Si2–Ti(s)": [2.51, 2.89], "H3–Ti(s)": [1.83], "F5–Ti(s)": [2.03]}, "own_bonds_Å": {"F1–Si2": 1.61, "Si2–H3": 1.81, "Si2–F4": 1.62, "Si2–F5": 1.78}, "bader_charge_e": -0.86, "bader_charges_e": {"F1": -0.85, "Si2": 2.11, "H3": -0.42, "F4": -0.86, "F5": -0.83}, "work_function_eV": {"clean": 4.38, "with_it": 5.05}, "d_band_centre_of_the_bonded_atoms_when_clean_eV": 1.09, "largest_move_of_a_slab_atom_Å": 0.24, "wavenumbers_cm-1": "25 58 90 166 177 255 273 314 421 446 494 542 794 846 1419", "structure_Å": "F1 0.00 0.00 2.92; Si2 -1.18 -0.03 1.83; H3 -0.68 -1.60 1.09; F4 -2.44 -0.57 2.68; F5 -1.62 1.69 2.00; Ti(s) -0.87 -0.80 -0.54; Ti(s) -1.77 2.16 0.03"}}, "notes": ["Another path has a saddle in rev-vdW-DF2, at +0.16 eV from this top."], "run_times": ["a search for a fragment's poses with the learned potential PET-MAD (77 atoms): 870 s on 16 vCPUs (Intel Xeon).", "a search for a step's saddles with the learned potential PET-MAD (77 atoms): 459 s on 16 vCPUs (AMD EPYC).", "rev-vdW-DF2 search for a saddle and its ends in our DFT code, with the learned potential PET-MAD choosing the steps (77 atoms): 545 s on 16 vCPUs (AMD EPYC).", "rev-vdW-DF2 relaxation of a slab in our DFT code (72 atoms): 31 s on 16 vCPUs (AMD EPYC).", "rev-vdW-DF2 single point on a slab in our DFT code, with a search for lower electronic states, 3 runs (72 to 77 atoms): 14 to 344 s each on 16 vCPUs (AMD EPYC, Intel Xeon).", "r²SCAN+rVV10 single point on a slab in our DFT code, with a search for lower electronic states, 2 runs (72 to 77 atoms): 104 to 255 s each on 16 vCPUs (AMD EPYC, Intel Xeon).", "optB88-vdW single point on a slab in our DFT code, with a search for lower electronic states, 2 runs (72 to 77 atoms): 31 to 93 s each on 16 vCPUs (AMD EPYC, Intel Xeon).", "RPBE single point on a slab in our DFT code, with a search for lower electronic states, 2 runs (72 to 77 atoms): 40 to 78 s each on 16 vCPUs (Intel Xeon).", "searches for saddles and their ends with a learned potential, and not DFT (77 atoms): 17 s on one shared H100.", "rev-vdW-DF2 force constants of an adsorbate by finite differences in our DFT code (77 atoms): 471 s on 16 vCPUs (Intel Xeon)."]}